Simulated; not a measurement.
{"formula": "TlMnF4·H2O", "space_group": "C2/c", "property": "dielectric response", "method": {"name": "r²SCAN+U (U = 1.7 eV on Mn) finite displacements for the vibrations and the Born charges, by forces and Berry phases, and HSE06 perturbation theory for the electronic permittivity, at 0 K, in its magnetic order", "program": "dft", "known_error": "In our tests of this method on magnetic insulators in which HSE06 gave a value, most of them with a U, the electronic permittivity was typically 5% from the measured one (12 crystals, whose mean errors reached 10%), and the static one typically 7% (15, many measured at room temperature, whose mean errors reached 21%), but no tested crystal was molecular or hydrogen-bonded."}, "notes": ["Perturbation theory here doesn't take r²SCAN with spin, so the electronic permittivity is HSE06's, on the same structure.", "Harmonic stretches of bonds to H lie several per cent above the real ones.", "Any group that turns in the real crystal, and would add to the static permittivity, is held here in one orientation.", "The indices and the reflectance, at normal incidence, hold well below the gap and above the vibrations, and the polarisability is by Clausius and Mossotti's relation. A single permittivity is a mean over directions, and the single index and the reflectance follow from the mean electronic permittivity. The principal indices are listed lowest first, and the birefringence is their spread.", "Tensors have x along a and y in the plane of a and b, and a Born tensor is that of the atom at its site's listed position, with a row for each direction of the field. An element's sites are numbered in the structure's order.", "The listed frequencies are harmonic, at Γ and transverse, with each degenerate set given once. Stability away from Γ wasn't calculated.", "The values leave out spin–orbit coupling.", "The remaining notes are on the crystal's structure and ground state.", "In our tests on five chlorides and bromides, the gap in r²SCAN with a U was up to 1.5 eV too narrow. We have tested no fluoride, whose gap may be several eV too narrow.", "r²SCAN+U can choose the wrong magnetic order, or give one to a crystal that really has none."], "structure": {"cell": {"a": 13.626, "b": 6.6, "c": 10.361, "beta": 102.4}, "sites": [["Tl", "8f", 0.0812, 0.2366, 0.4347], ["Mn", "4c", 0.25, 0.25, 0], ["Mn", "4e", 0, 0.744, 0.25], ["O", "8f", 0.2343, 0.3153, 0.2003], ["H", "8f", 0.1794, 0.4103, 0.2006], ["H", "8f", 0.2059, 0.1205, 0.7468], ["F", "8f", 0.0713, 0.4543, 0.6824], ["F", "8f", 0.0746, 0.0586, 0.6873], ["F", "8f", 0.1052, 0.2453, 0.9384], ["F", "8f", 0.2499, 0.4789, 0.4671]], "relaxed_in": "r²SCAN+U (U = 1.7 eV on Mn)", "starting_structure": "a calculated one from the Materials Project"}, "values": {"static_permittivity": 10.7, "electronic_permittivity": 2.68, "ionic_permittivity": 8.07, "refractive_index": 1.64, "principal_refractive_indices": [1.611, 1.638, 1.659], "birefringence": 0.048, "reflectance_below_the_gap": 0.058, "electronic_polarisability_Å3_per_formula_unit": 9.74, "static_permittivity_tensor": [[10.7, 0, -0.6], [0, 11.3, 0], [-0.6, 0, 10.3]], "electronic_permittivity_tensor": [[2.68, 0, 0.01], [0, 2.75, 0], [0.01, 0, 2.6]], "born_charges_e": [{"site": "Tl", "mean": 1.73, "tensor": [[1.74, 0, 0], [0, 1.85, -0.05], [0.09, -0.04, 1.6]]}, {"site": "Mn1", "mean": 3.21, "tensor": [[3.11, 0.02, 0.18], [0.06, 3.78, -0.05], [0.29, 0.06, 2.72]]}, {"site": "Mn2", "mean": 3.1, "tensor": [[2.92, 0, 0.02], [0, 3.31, 0], [-0.4, 0, 3.06]]}, {"site": "O", "mean": -1.07, "tensor": [[-1.29, 0.11, 0.05], [0.17, -0.72, -0.1], [0.11, -0.09, -1.21]]}, {"site": "H1", "mean": 0.62, "tensor": [[0.93, -0.32, 0.03], [-0.35, 0.56, -0.06], [-0.08, -0.02, 0.37]]}, {"site": "H2", "mean": 0.56, "tensor": [[0.86, 0.11, 0.22], [0.02, 0.32, 0.02], [0.21, 0.03, 0.5]]}, {"site": "F1", "mean": -1.25, "tensor": [[-1.24, -0.41, 0.14], [-0.42, -1.43, 0.14], [0.25, 0.19, -1.09]]}, {"site": "F2", "mean": -1.23, "tensor": [[-1.23, 0.16, 0.09], [0.22, -1.25, -0.14], [0.11, -0.14, -1.2]]}, {"site": "F3", "mean": -1.26, "tensor": [[-1.73, -0.01, -0.49], [-0.01, -0.84, -0.02], [-0.46, -0.02, -1.21]]}, {"site": "F4", "mean": -1.25, "tensor": [[-1.06, 0.05, -0.15], [0.05, -2.04, -0.14], [-0.17, -0.12, -0.65]]}], "infrared_active_frequencies_cm-1": [31, 32, 48, 54, 56, 56, 71, 74, 82, 93, 110, 116, 144, 153, 160, 163, 171, 178, 205, 212, 214, 227, 241, 246, 250, 258, 261, 278, 278, 286, 300, 309, 357, 369, 404, 463, 464, 478, 522, 564, 565, 578, 584, 592, 738, 744, 783, 797, 1630, 1636, 3503, 3509, 3574, 3575], "permittivity_that_each_adds": [0.01, 0.0, 1.88, 0.14, 0.91, 2.16, 0.19, 0.15, 0.06, 0.32, 0.02, 0.01, 0.09, 0.0, 0.01, 0.0, 0.02, 0.02, 0.14, 0.04, 0.06, 0.08, 0.0, 0.08, 0.54, 0.1, 0.03, 0.0, 0.06, 0.0, 0.0, 0.06, 0.09, 0.0, 0.01, 0.0, 0.02, 0.3, 0.0, 0.11, 0.06, 0.07, 0.06, 0.0, 0.03, 0.05, 0.03, 0.01, 0.0, 0.0, 0.01, 0.0, 0.0, 0.01], "other_optical_frequencies_cm-1": [30, 35, 35, 41, 48, 54, 64, 72, 73, 82, 96, 96, 113, 118, 121, 159, 166, 188, 196, 199, 212, 221, 229, 237, 244, 261, 263, 271, 283, 284, 303, 383, 385, 401, 471, 518, 540, 543, 553, 564, 584, 724, 748, 785, 801, 1631, 1638, 3505, 3510, 3574, 3577], "highest_polar_longitudinal_frequency_cm-1": 3605}, "ground_state": {"method": "r²SCAN+U", "program": "dft", "energy_above_hull_meV_per_atom": 0, "magnetic_order": "ferrimagnetic"}, "notes_on_the_results": {"notes": ["Of the 8.07 that the ions add to the mean permittivity, 2.16 comes from the vibration at 56 cm⁻¹ (kinetic energy 46% Tl, 32% F and 16% Mn), 1.88 from that at 48 cm⁻¹ (39% Tl, 28% F, 23% Mn and 10% O) and 0.91 from that at 56 cm⁻¹ (35% F, 33% Tl and 22% Mn). The polar vibrations' mean frequency, weighted by what each adds and taken over inverse squares, is 64 cm⁻¹.", "The lowest optical vibration's kinetic energy is 81% Tl and 17% F, and the highest one's 93% H.", "The structure's symmetry forbids piezoelectricity.", "For comparison, the crystal was relaxed again and calculated wholly in PBEsol, with a U of 3.9 eV on Mn. Its volume there is 1.4% smaller. Its gap on the k-mesh is then 1.84 eV. That gives a mean electronic permittivity of 3.02 and a static one of 13.0, with the lowest vibration at 26 cm⁻¹. That relaxation, and any run in PBEsol with phonons or Berry phases, count in this record's times, but not in its values.", "The remaining notes are on the crystal's structure and ground state.", "Its opposed Mn moments are equal, as in an antiferromagnet, and it counts as ferrimagnetic only because no symmetry relates their sites."]}, "run_times": {"this_property": ["r²SCAN+U finite-difference Γ-point phonons with their ground state (36 atoms, 30 k-points, spin-polarised): 32 min on 16 vCPUs (Intel Xeon).", "r²SCAN+U single point with Berry-phase polarisation, 55 runs (36 atoms, 75 k-points, spin-polarised): 24 s to 2.8 min each on 16 vCPUs, summing to 75 min.", "HSE06 single point (36 atoms, 15 k-points, spin-polarised): 7.1 min on 16 vCPUs (Intel Xeon).", "HSE06 DFPT permittivity and Born charges with their ground state (36 atoms, 15 k-points, further k-points of its own for the field's response, spin-polarised): 14 min on 32 vCPUs (Intel Xeon).", "PBEsol+U single point, 2 runs (36 atoms, 24 k-points, spin-polarised): 62 to 68 s each on 4 vCPUs (Intel Xeon).", "PBEsol+U search for the lowest filling of the orbitals (36 atoms, 9 k-points, spin-polarised, light settings): 47 s on 4 vCPUs (Intel Xeon).", "PBEsol+U relaxation, 2 runs (36 atoms, spin-polarised): 44 s (100 k-points, 2 steps) and 92 s (24 k-points, 14 steps) on 16 vCPUs (Intel Xeon).", "PBEsol+U single point with band energies, 2 runs (36 atoms, 100 k-points, spin-polarised): 13 s (bands at 14 k-points) and 55 s (bands at 51 k-points) on 16 vCPUs.", "PBEsol+U DFPT Γ-point phonons, permittivity and Born charges with their ground state (36 atoms, 36 k-points, further k-points of its own for the field's response, spin-polarised): 11 min on 16 vCPUs (Intel Xeon).", "Together these used 42 vCPU-hours."]}}